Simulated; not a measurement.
{"material": "amorphous Si₁O₁.₄₅N₀.₃₆ on monolayer MoS₂", "family": "amorphous insulators on monolayer channels", "design": {"channel": "MoS2", "host": "Si", "guest": "Si", "share": 0.3, "nitrogen": 0.2}, "what": "one periodic stack of amorphous Si₁O₁.₄₅N₀.₃₆ and monolayer MoS₂, with two interfaces", "formula": "Mo12H8N18O71S24Si47", "method": "A stack is periodic, with one perfect trigonal prismatic sheet of 12 formula units between the two faces of a film of the insulator. The film was melted and quenched alone by the learned potential PET-MAD, with every mass set to 25 u, and four hydrogens on each face, which extra anions balance (two H₂O in an oxide). Restraints kept it within 21 Å, the anions apart, and each hydrogen on an anion near its face. That potential, with D3's dispersion, laid the sheet on the film and set the stack's height. Then r²SCAN+rVV10 relaxed its atoms for up to about eight steps at Γ, and r²SCAN at one other k-point lined up the sheet and the film's middle by the potentials at their atoms. The insulator's edges are medians over 6 cells of the glass alone, which PET-MAD quenched and r²SCAN relaxed. They are from PBE0 with 1/ε∞ of exact exchange, in one snapshot of PET-MAD's zero-point and 300 K vibrations. The sheet is cut from the 2H crystal, as r²SCAN+rVV10 relaxes that. Its edges are the free sheet's in HSE06, each moved as spin–orbit coupling moves r²SCAN's. The code is our DFT code, but for the crystal, the spin–orbit shifts and the glass's ε∞, which are VASP's.", "check_against_measurements": {"summary": "This method failed its check, against 20 barriers for holes by photoemission on MoS₂ and WS₂ of one or more layers. A change of insulator was 1.31 eV off (root mean square), where 0.5 was allowed and predicting no change gives 1.28. The values were 1.0 eV off, and the worst, one each of TiO₂ and ZnO, 2.5 eV. Three changes of channel on silica were 0.95 eV off, against 0.57. Six conduction edges by internal photoemission were from 0.4 eV too low to 1.4 eV too high. These figures are from before hydrogen was tethered to the anions in the melt. The channel's gap, which the barrier for electrons subtracts, is unchecked, as are the density, the permittivity and the bonds.", "properties": {}}, "caveats": ["The barriers rest on the dipoles of the film's faces, which the potential and the assumed amount of hydrogen set, and the standard errors leave that out. The potential feels no long-range field, and nothing keeps a film unpolarised. So a stack's barriers are for the film's middle, between faces whose own can differ by 2 eV. An insulator that is grown on a sheet may meet it quite differently, and its screening of the sheet's gap isn't included.", "A stack has a gap if r²SCAN gives it over 0.3 eV at its one k-point. The others are averaged in, and the mean is unsound if they are the majority.", "By our own rule, a cell is partly crystallised if its cations' strongest Bragg peak is over half a perfect crystal's. Glassy ones have 0.15 to 0.4 of it, and some lie between.", "The hybrid's gaps of these glasses can miss those of real films by about 2 eV either way. Silica's is 9.9 eV against a measured 8.9 (Afanas'ev and Stesmans, 2000).", "The quick quench leaves defects in some films, such as molecules of water, or silicon with under four anions."], "against_photoemission": "This very pair wasn't compared. In the check's SiO₂ on monolayer MoS₂, the insulator's conduction edge over the channel's valence edge is 1.41 eV above one group's measured value. In the check's SiO₂ on multilayer MoS₂, the insulator's conduction edge over the channel's valence edge is 0.97 eV above one group's measured value. Nitrogen moves the valence edge, and this design may miss by another amount.", "this_stack": {"electron_barrier_ev": 3.838, "hole_barrier_ev": 1.468, "r2scan_gap_at_one_k_point_ev": 0.894}, "mean_of_all_stacks": {"electron_barrier_ev": 2.884, "hole_barrier_ev": 2.424, "percent_with_a_gap": 75.0}, "partly_crystallised": false, "strongest_bragg_peak_of_the_cations": 0.29, "closest_pair_across_without_hydrogen": {"atoms": "S–Si", "angstrom": 2.39}, "hydrogens_on_no_anion": 0, "quench_ps": 14.4, "structure_from_learned_potential": {"lattice_angstrom": [[11.0, 0.0, 0.0], [-5.5, 9.526, 0.0], [0.0, 0.0, 27.563]], "sites_fractional": [["Mo", 0.1763, 0.6872, 0.0491], ["S", 0.8477, 0.3605, 0.9942], ["S", 0.8444, 0.3549, 0.1065], ["Mo", 0.3449, 0.0227, 0.0486], ["S", 0.0104, 0.6883, 0.9934], ["S", 0.0131, 0.6897, 0.1066], ["Mo", 0.1792, 0.1882, 0.0497], ["S", 0.8463, 0.8539, 0.9931], ["S", 0.8451, 0.8553, 0.106], ["Mo", 0.3453, 0.5207, 0.0492], ["S", 0.0135, 0.1895, 0.9932], ["S", 0.0119, 0.1877, 0.106], ["Mo", 0.5099, 0.8529, 0.0477], ["S", 0.1777, 0.5208, 0.993], ["S", 0.1793, 0.5225, 0.1059], ["Mo", 0.5119, 0.3551, 0.0499], ["S", 0.1771, 0.0214, 0.9931], ["S", 0.1798, 0.0223, 0.106], ["Mo", 0.6786, 0.6883, 0.0495], ["S", 0.3457, 0.3533, 0.9934], ["S", 0.3453, 0.3551, 0.1061], ["Mo", 0.8478, 0.0212, 0.049], ["S", 0.5118, 0.6863, 0.9922], ["S", 0.5112, 0.6896, 0.1051], ["Mo", 0.6793, 0.1908, 0.0488], ["S", 0.3417, 0.8536, 0.9923], ["S", 0.344, 0.8553, 0.1035], ["Mo", 0.8458, 0.5237, 0.0506], ["S", 0.5125, 0.1902, 0.9925], ["S", 0.5121, 0.1881, 0.1056], ["Mo", 0.012, 0.8547, 0.0499], ["S", 0.6793, 0.5218, 0.9937], ["S", 0.6775, 0.5227, 0.1065], ["Mo", 0.0119, 0.3554, 0.05], ["S", 0.6819, 0.0228, 0.9934], ["S", 0.6776, 0.0209, 0.1042], ["O", 0.7991, 0.9293, 0.5185], ["O", 0.0955, 0.4215, 0.3216], ["O", 0.6696, 0.1732, 0.7177], ["N", 0.3074, 0.7549, 0.4987], ["Si", 0.0511, 0.7141, 0.6603], ["O", 0.6444, 0.3463, 0.6692], ["O", 0.3312, 0.8997, 0.7247], ["Si", 0.1855, 0.8967, 0.7382], ["O", 0.2124, 0.7927, 0.6418], ["O", 0.1235, 0.4995, 0.8643], ["Si", 0.6724, 0.7939, 0.5458], ["O", 0.3754, 0.1711, 0.3308], ["O", 0.8997, 0.7251, 0.437], ["Si", 0.2587, 0.4862, 0.5837], ["O", 0.5264, 0.9835, 0.9031], ["Si", 0.0462, 0.4509, 0.6569], ["O", 0.8681, 0.9364, 0.3977], ["O", 0.9717, 0.5445, 0.6573], ["O", 0.2441, 0.9591, 0.2658], ["O", 0.1828, 0.0328, 0.8802], ["Si", 0.788, 0.1632, 0.6829], ["N", 0.2616, 0.341, 0.6005], ["N", 0.2287, 0.5526, 0.2522], ["Si", 0.9946, 0.088, 0.4201], ["O", 0.0287, 0.8376, 0.3544], ["Si", 0.3919, 0.0933, 0.2816], ["Si", 0.6688, 0.5028, 0.3638], ["O", 0.5241, 0.4757, 0.6394], ["O", 0.4932, 0.3942, 0.5464], ["Si", 0.4477, 0.9257, 0.8493], ["Si", 0.2616, 0.0499, 0.8289], ["Si", 0.6734, 0.4869, 0.6448], ["Si", 0.1677, 0.1476, 0.6951], ["Si", 0.6751, 0.1561, 0.5187], ["O", 0.5412, 0.815, 0.5609], ["Si", 0.1918, 0.4046, 0.8484], ["O", 0.7754, 0.2119, 0.9052], ["O", 0.0218, 0.6603, 0.8473], ["Si", 0.4217, 0.1, 0.5822], ["O", 0.7265, 0.2424, 0.4679], ["Si", 0.9705, 0.868, 0.4052], ["Si", 0.888, 0.9893, 0.7357], ["O", 0.7666, 0.6251, 0.6766], ["O", 0.1956, 0.6374, 0.7821], ["N", 0.5529, 0.907, 0.8104], ["Si", 0.7024, 0.9237, 0.8262], ["N", 0.7677, 0.9613, 0.8819], ["O", 0.2072, 0.0288, 0.7074], ["O", 0.4037, 0.044, 0.8351], ["O", 0.369, 0.5738, 0.6356], ["Si", 0.0697, 0.5242, 0.2748], ["N", 0.7577, 0.7699, 0.5963], ["Si", 0.4604, 0.4938, 0.5137], ["N", 0.9197, 0.3682, 0.3997], ["O", 0.5115, 0.0492, 0.2824], ["O", 0.389, 0.9476, 0.5658], ["Si", 0.7663, 0.7689, 0.6604], ["Si", 0.1662, 0.2375, 0.7868], ["O", 0.301, 0.7796, 0.8621], ["N", 0.5862, 0.223, 0.5523], ["Si", 0.047, 0.5259, 0.4254], ["Si", 0.4621, 0.7092, 0.675], ["Si", 0.4251, 0.3164, 0.2991], ["Si", 0.1608, 0.6498, 0.8388], ["O", 0.4626, 0.5877, 0.2228], ["O", 0.73, 0.4806, 0.4946], ["O", 0.299, 0.3522, 0.2924], ["N", 0.7505, 0.5126, 0.5889], ["O", 0.5711, 0.0005, 0.5001], ["Si", 0.9706, 0.292, 0.3582], ["O", 0.2799, 0.1872, 0.8002], ["Si", 0.8796, 0.6235, 0.483], ["N", 0.4499, 0.8422, 0.2094], ["O", 0.1567, 0.5019, 0.7004], ["Si", 0.1837, 0.3848, 0.2744], ["N", 0.2331, 0.4179, 0.787], ["Si", 0.3615, 0.4051, 0.6515], ["O", 0.4463, 0.6718, 0.4349], ["O", 0.0433, 0.248, 0.2516], ["Si", 0.596, 0.1845, 0.6674], ["Si", 0.1712, 0.1661, 0.5898], ["Si", 0.2469, 0.5476, 0.75], ["O", 0.0962, 0.0974, 0.6411], ["O", 0.4027, 0.6485, 0.7281], ["N", 0.7385, 0.0776, 0.2358], ["O", 0.6988, 0.1472, 0.6337], ["O", 0.9284, 0.7263, 0.5288], ["O", 0.8093, 0.9187, 0.7864], ["O", 0.821, 0.172, 0.5411], ["O", 0.8891, 0.8795, 0.6963], ["O", 0.0526, 0.7559, 0.7166], ["N", 0.2993, 0.3113, 0.6998], ["O", 0.4441, 0.2412, 0.2499], ["O", 0.6452, 0.6176, 0.3952], ["O", 0.0752, 0.6412, 0.3837], ["Si", 0.9062, 0.0954, 0.522], ["Si", 0.5545, 0.6142, 0.4417], ["O", 0.9427, 0.29, 0.6706], ["O", 0.9579, 0.1495, 0.4666], ["O", 0.0551, 0.6538, 0.2921], ["O", 0.1154, 0.4786, 0.6021], ["O", 0.5581, 0.4561, 0.3184], ["Si", 0.4081, 0.6924, 0.2419], ["Si", 0.6444, 0.4006, 0.5447], ["O", 0.7933, 0.0355, 0.7056], ["O", 0.9752, 0.5538, 0.4715], ["Si", 0.5616, 0.9527, 0.2539], ["O", 0.2858, 0.1202, 0.5728], ["N", 0.3218, 0.5202, 0.5259], ["Si", 0.3589, 0.9089, 0.6661], ["O", 0.4489, 0.4476, 0.4567], ["O", 0.3179, 0.4374, 0.8863], ["N", 0.053, 0.128, 0.743], ["O", 0.0942, 0.0167, 0.4295], ["Si", 0.992, 0.6777, 0.3432], ["O", 0.0462, 0.2097, 0.3786], ["O", 0.622, 0.7534, 0.6781], ["O", 0.5165, 0.8039, 0.285], ["O", 0.0466, 0.1299, 0.5513], ["O", 0.8251, 0.5868, 0.3386], ["Si", 0.693, 0.0412, 0.908], ["N", 0.6131, 0.6582, 0.5034], ["N", 0.4331, 0.0807, 0.6453], ["O", 0.8486, 0.1992, 0.3193], ["O", 0.0934, 0.2319, 0.8421], ["Si", 0.4434, 0.8682, 0.5295], ["O", 0.9814, 0.7671, 0.6204], ["O", 0.16, 0.9114, 0.7948], ["N", 0.6525, 0.3674, 0.3945], ["O", 0.9261, 0.3932, 0.2516], ["Si", 0.7553, 0.3258, 0.4195], ["Si", 0.3153, 0.6248, 0.4751], ["O", 0.1799, 0.5152, 0.4412], ["Si", 0.8559, 0.6925, 0.5816], ["Si", 0.8803, 0.2225, 0.2611], ["O", 0.4622, 0.847, 0.6575], ["H", 0.7534, 0.0584, 0.2008], ["H", 0.1657, 0.946, 0.2853], ["H", 0.56, 0.6303, 0.2138], ["H", 0.4171, 0.8585, 0.1772], ["H", 0.0274, 0.7455, 0.8355], ["H", 0.3568, 0.5249, 0.9035], ["H", 0.127, 0.0783, 0.8816], ["H", 0.8701, 0.2544, 0.8932]]}, "structure_after_r2scan": {"lattice_angstrom": [[11.0, 0.0, 0.0], [-5.5, 9.526, 0.0], [0.0, 0.0, 27.563]], "sites_fractional": [["Mo", 0.2001, 0.7229, 0.0471], ["S", 0.8702, 0.3943, 0.9911], ["S", 0.8675, 0.3901, 0.1041], ["Mo", 0.3687, 0.0583, 0.0465], ["S", 0.0343, 0.7237, 0.9904], ["S", 0.0353, 0.7244, 0.1042], ["Mo", 0.2019, 0.2242, 0.0475], ["S", 0.8701, 0.8899, 0.9899], ["S", 0.8684, 0.8908, 0.1036], ["Mo", 0.3684, 0.5568, 0.0472], ["S", 0.0369, 0.2253, 0.9901], ["S", 0.0342, 0.2229, 0.104], ["Mo", 0.5326, 0.8882, 0.0458], ["S", 0.201, 0.5563, 0.9905], ["S", 0.2019, 0.5571, 0.104], ["Mo", 0.5353, 0.3905, 0.0475], ["S", 0.2015, 0.058, 0.9907], ["S", 0.2026, 0.0576, 0.1039], ["Mo", 0.7017, 0.7246, 0.0467], ["S", 0.3689, 0.3897, 0.9911], ["S", 0.3686, 0.3907, 0.1042], ["Mo", 0.8707, 0.057, 0.0464], ["S", 0.5338, 0.7218, 0.9894], ["S", 0.535, 0.7247, 0.1032], ["Mo", 0.702, 0.2258, 0.0465], ["S", 0.3641, 0.8886, 0.99], ["S", 0.3677, 0.8913, 0.102], ["Mo", 0.8686, 0.5583, 0.0477], ["S", 0.5352, 0.2254, 0.9898], ["S", 0.5356, 0.2237, 0.1037], ["Mo", 0.0354, 0.8906, 0.0473], ["S", 0.7019, 0.5573, 0.9906], ["S", 0.7012, 0.5585, 0.104], ["Mo", 0.0347, 0.3902, 0.0475], ["S", 0.703, 0.057, 0.9907], ["S", 0.701, 0.056, 0.1021], ["O", 0.7908, 0.9184, 0.5179], ["O", 0.0866, 0.4121, 0.3222], ["O", 0.6595, 0.1675, 0.72], ["N", 0.3001, 0.747, 0.4979], ["Si", 0.0432, 0.704, 0.6601], ["O", 0.6504, 0.3347, 0.6633], ["O", 0.3237, 0.8865, 0.7246], ["Si", 0.1788, 0.8852, 0.7379], ["O", 0.2043, 0.7825, 0.6414], ["O", 0.1235, 0.4889, 0.867], ["Si", 0.6643, 0.7835, 0.5459], ["O", 0.3639, 0.1593, 0.3304], ["O", 0.8929, 0.7161, 0.4366], ["Si", 0.2501, 0.4727, 0.5852], ["O", 0.5336, 0.9922, 0.9025], ["Si", 0.0366, 0.4401, 0.6597], ["O", 0.8594, 0.9274, 0.3978], ["O", 0.9627, 0.5344, 0.6567], ["O", 0.2414, 0.9496, 0.2627], ["O", 0.1854, 0.0234, 0.8796], ["Si", 0.7805, 0.1514, 0.6892], ["N", 0.2565, 0.3289, 0.6009], ["N", 0.2192, 0.5427, 0.2526], ["Si", 0.9859, 0.0787, 0.4204], ["O", 0.018, 0.8273, 0.3542], ["Si", 0.3848, 0.085, 0.2812], ["Si", 0.6594, 0.4906, 0.365], ["O", 0.5169, 0.4586, 0.6413], ["O", 0.4866, 0.3831, 0.5468], ["Si", 0.4484, 0.9157, 0.8506], ["Si", 0.2611, 0.0391, 0.8276], ["Si", 0.6696, 0.477, 0.6442], ["Si", 0.1594, 0.1355, 0.6959], ["Si", 0.6686, 0.1453, 0.5195], ["O", 0.5326, 0.8043, 0.5606], ["Si", 0.1933, 0.396, 0.8493], ["O", 0.7719, 0.234, 0.9008], ["O", 0.0251, 0.6532, 0.8531], ["Si", 0.4157, 0.09, 0.5828], ["O", 0.7223, 0.232, 0.4686], ["Si", 0.9625, 0.8594, 0.4052], ["Si", 0.8836, 0.976, 0.7396], ["O", 0.7595, 0.6156, 0.6764], ["O", 0.1967, 0.633, 0.786], ["N", 0.5525, 0.8873, 0.8142], ["Si", 0.7089, 0.9209, 0.8289], ["N", 0.7846, 0.9878, 0.8819], ["O", 0.2005, 0.0165, 0.7066], ["O", 0.4012, 0.0286, 0.8327], ["O", 0.362, 0.5596, 0.6373], ["Si", 0.0596, 0.5144, 0.2753], ["N", 0.7505, 0.7625, 0.5966], ["Si", 0.4509, 0.4818, 0.5149], ["N", 0.9117, 0.3622, 0.3999], ["O", 0.5039, 0.0405, 0.2826], ["O", 0.3836, 0.9385, 0.5659], ["Si", 0.7585, 0.7597, 0.6608], ["Si", 0.1662, 0.2281, 0.7876], ["O", 0.3043, 0.7705, 0.867], ["N", 0.581, 0.2137, 0.5529], ["Si", 0.0415, 0.5188, 0.426], ["Si", 0.4543, 0.6974, 0.6763], ["Si", 0.416, 0.3065, 0.2997], ["Si", 0.1633, 0.6419, 0.8429], ["O", 0.4537, 0.5791, 0.2227], ["O", 0.7239, 0.4711, 0.4939], ["O", 0.2887, 0.341, 0.2928], ["N", 0.7449, 0.5072, 0.5878], ["O", 0.5647, 0.9908, 0.4999], ["Si", 0.9611, 0.2833, 0.3591], ["O", 0.2819, 0.1785, 0.7997], ["Si", 0.8729, 0.6159, 0.4832], ["N", 0.4385, 0.8327, 0.2097], ["O", 0.1484, 0.5015, 0.7028], ["Si", 0.1739, 0.3745, 0.2749], ["N", 0.2249, 0.4075, 0.7875], ["Si", 0.3543, 0.3924, 0.6525], ["O", 0.4389, 0.6611, 0.4358], ["O", 0.0335, 0.2371, 0.2524], ["Si", 0.5922, 0.1711, 0.6672], ["Si", 0.1635, 0.154, 0.5906], ["Si", 0.241, 0.5404, 0.7518], ["O", 0.0867, 0.087, 0.6418], ["O", 0.3966, 0.6383, 0.7295], ["N", 0.7298, 0.0673, 0.2362], ["O", 0.6941, 0.1223, 0.6382], ["O", 0.9213, 0.7204, 0.5284], ["O", 0.81, 0.9002, 0.7908], ["O", 0.8139, 0.1605, 0.5421], ["O", 0.88, 0.8729, 0.6966], ["O", 0.0445, 0.7449, 0.7166], ["N", 0.2875, 0.3004, 0.701], ["O", 0.4379, 0.2342, 0.2502], ["O", 0.6368, 0.6058, 0.3963], ["O", 0.0695, 0.6328, 0.3837], ["Si", 0.8987, 0.084, 0.5225], ["Si", 0.5457, 0.602, 0.4429], ["O", 0.9341, 0.281, 0.6765], ["O", 0.9502, 0.1401, 0.4671], ["O", 0.0444, 0.6438, 0.2922], ["O", 0.1065, 0.4618, 0.6049], ["O", 0.5483, 0.4456, 0.3195], ["Si", 0.3981, 0.6828, 0.2422], ["Si", 0.6388, 0.3919, 0.5445], ["O", 0.7844, 0.0295, 0.7173], ["O", 0.9699, 0.5474, 0.4719], ["Si", 0.5526, 0.9428, 0.2541], ["O", 0.2781, 0.1076, 0.574], ["N", 0.3134, 0.5103, 0.5273], ["Si", 0.3514, 0.897, 0.666], ["O", 0.439, 0.4358, 0.4578], ["O", 0.3264, 0.4361, 0.8849], ["N", 0.0492, 0.1141, 0.7454], ["O", 0.0864, 0.0084, 0.4291], ["Si", 0.9828, 0.6677, 0.3441], ["O", 0.0368, 0.2006, 0.3787], ["O", 0.6145, 0.7432, 0.6791], ["O", 0.5094, 0.794, 0.2846], ["O", 0.0393, 0.1176, 0.5516], ["O", 0.8159, 0.5742, 0.3397], ["Si", 0.7024, 0.0649, 0.9041], ["N", 0.6049, 0.646, 0.5042], ["N", 0.4286, 0.0698, 0.6456], ["O", 0.8393, 0.19, 0.3202], ["O", 0.1012, 0.2235, 0.8448], ["Si", 0.4362, 0.8586, 0.5292], ["O", 0.9741, 0.7594, 0.6207], ["O", 0.1545, 0.9003, 0.7947], ["N", 0.6408, 0.3528, 0.3948], ["O", 0.916, 0.383, 0.2523], ["Si", 0.7472, 0.3178, 0.421], ["Si", 0.3077, 0.6152, 0.476], ["O", 0.1727, 0.505, 0.4416], ["Si", 0.8497, 0.6865, 0.5813], ["Si", 0.8709, 0.2128, 0.262], ["O", 0.452, 0.8322, 0.657], ["H", 0.7479, 0.0458, 0.2019], ["H", 0.1552, 0.9418, 0.2743], ["H", 0.5536, 0.6175, 0.2209], ["H", 0.4009, 0.8509, 0.1789], ["H", 0.0262, 0.7348, 0.8397], ["H", 0.3798, 0.5329, 0.8947], ["H", 0.1328, 0.0726, 0.8809], ["H", 0.8666, 0.2887, 0.8887]]}, "definitions": "The barrier for holes is the channel's valence edge less the insulator's, and that for electrons is the insulator's conduction edge less the channel's. By our own rule, the glass's valence edge passes over one filled level for every 20 anions, which in oxides usually puts it 0.2 to 0.7 eV under the highest, and with nitrogen can put it further. Its conduction edge passes over up to as many empty levels that are spread over fewer than ten atoms.", "run_times": ["r²SCAN and HSE06 on the channel in our DFT code, 2 runs (3 to 12 atoms): 8 to 30 s each on 16 vCPUs (AMD EPYC, Intel Xeon).", "melt, quench and vibrations of the glass with PET-MAD, 6 runs (121 atoms): 1,526 to 1,768 s each on 4 vCPUs (Intel Xeon).", "r²SCAN relaxation of the glass in our DFT code, 6 runs (121 atoms): 119 to 493 s each on 16 vCPUs (AMD EPYC, Intel Xeon).", "levels of the glass in our DFT code, once with HSE06 and twice with dielectric-dependent PBE0, 6 runs (121 atoms): 172 to 542 s each on 16 vCPUs (AMD EPYC, Intel Xeon).", "melt and quench of the film with PET-MAD, 16 runs (144 atoms): 1,155 to 2,619 s each on 4 vCPUs (AMD EPYC, Intel Xeon).", "relaxation of the sheet on the film with PET-MAD and D3, 16 runs (180 atoms): 398 to 888 s each on 4 vCPUs (AMD EPYC).", "r²SCAN+rVV10 relaxation of the stack in our DFT code, 16 runs (180 atoms): 59 to 148 s each on 16 vCPUs (AMD EPYC, Intel Xeon)."]}